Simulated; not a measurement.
{"formula": "La3Pd2Si2N3", "space_group": "I4/mmm", "property": "Bader charges", "method": {"name": "r²SCAN, with Bader's analysis of the density", "program": "our DFT code", "known_error": "In our tests on over 100 crystals, our DFT code's and VASP's mean charges of an element differed by 0.01 e in the median, and by about 0.3 e at most, in perchlorates, where our DFT code's match a calculation with all the electrons."}, "notes": ["Sites are numbered by element in the order of the structure's list, and are given only where an element's atoms differ by 0.05 e or more.", "A Bader charge is not an oxidation state: in a salt it's usually smaller, and in an alloy it also counts how the atoms share the space.", "Our own script averages the atoms' charges, and gives any maximum of the density on a bond between two like atoms of a non-metal or metalloid to those atoms.", "Electrons between the atoms, as in an electride, count as an atom's unless the density has a maximum there."], "structure": {"cell": {"a": 3.912, "c": 22.439}, "sites": [["La", "2a", 0, 0, 0], ["La", "4e", 0, 0, 0.3862], ["Pd", "4d", 0, 0.5, 0.25], ["Si", "4e", 0, 0, 0.1871], ["N", "2b", 0, 0, 0.5], ["N", "4e", 0, 0, 0.1097]], "relaxed_in": "r²SCAN", "starting_structure": "a calculated one from the Open Quantum Materials Database"}, "values": {"mean_charges_e": {"La": 1.75, "Pd": -0.79, "Si": 1.19, "N": -2.01}, "charges_of_unlike_sites_e": {"La1": 1.78, "La2": 1.73, "N1": -1.83, "N2": -2.1}, "mean_basin_volumes_Å3": {"La": 20.7, "Pd": 18.6, "Si": 10.7, "N": 16.9}}, "ground_state": {"method": "r²SCAN", "program": "our DFT code", "energy_above_hull_meV_per_atom": 4, "magnetic_order": "none"}, "run_times": {"this_property": ["Our DFT code, r²SCAN single point with Bader charges (10 atoms, 675 k-points): 20 s on 4 vCPUs (AMD EPYC)."]}}